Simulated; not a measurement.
{"formula": "Ba2Ag12Al5", "space_group": "R-3m", "property": "electric field gradients and quadrupole couplings", "method": {"name": "r²SCAN", "program": "dft", "known_error": "In our tests on 74 crystals, 83 quadrupole couplings of various elements lay typically 10% from the measured ones, and within 25% four times in five, though small ones can be far off."}, "notes": ["The gradients are for atoms at rest. Vzz is the tensor's principal value of largest size. A coupling is the size of eQVzz/h, for the isotope's tabulated quadrupole moment Q (Stone, IAEA, INDC(NDS)-0833, 2021). A site's number counts its element's sites in the structure's order."], "caution": "Some of these results are doubtful; see the notes after them.", "values": {"sites": {"Ba": {"Vzz_1e21_V_per_m2": 8.39, "asymmetry": 0.0, "isotope": "137Ba", "quadrupole_coupling_size_MHz": 47.9, "highest_NQR_line_MHz": 23.9}, "Ag1": {"Vzz_1e21_V_per_m2": -5.63, "asymmetry": 0.03}, "Ag2": {"Vzz_1e21_V_per_m2": 5.05, "asymmetry": 0.72}, "Al1": {"Vzz_1e21_V_per_m2": -2.38, "asymmetry": 0.0, "Vzz_axis": "along c (towards a neighbouring Al)", "isotope": "27Al", "quadrupole_coupling_size_MHz": 8.42, "highest_NQR_line_MHz": 2.53}, "Al2": {"Vzz_1e21_V_per_m2": 1.06, "asymmetry": 0.9, "Vzz_axis": "towards a neighbouring Al", "isotope": "27Al", "quadrupole_coupling_size_MHz": 3.76, "highest_NQR_line_MHz": 1.01}}}, "structure": {"cell": {"a": 9.656, "c": 14.055}, "sites": [["Ba", "6c", 0, 0, 0.3543], ["Ag", "18f", 0.2916, 0, 0], ["Ag", "18h", 0.1537, 0.8463, 0.183], ["Al", "6c", 0, 0, 0.0945], ["Al", "9d", 0.5, 0, 0.5]], "relaxed_in": "r²SCAN", "starting_structure": "a calculated one from the Alexandria database"}, "ground_state": {"method": "r²SCAN", "program": "dft", "energy_above_hull_meV_per_atom": 40, "magnetic_order": "none"}, "notes_on_the_results": {"notes": ["At Al2, a coarser mesh of k-points changes the gradient by 8%.", "By Löwdin's projections, Al1's p orbital along the axis of Vzz holds 0.88 electrons, and the two across it 0.80 each on average; Al2's p orbital along the axis of Vzz holds 0.78 electrons, and the two across it 0.98 each on average. These counts move charge from anions to cations, so they compare only between sites with like neighbours, and to about 0.03 electron. In our tests an imbalance of under 0.2 electron followed the gradient poorly.", "At Ba, Ag1 and Ag2, a coarser mesh of k-points may change the gradient by up to a quarter, or by 0.04 × 10²¹ V/m² where it is small.", "Where the asymmetry is near 1, Vzz's sign and axis say little."]}, "run_times": {"this_property": ["r²SCAN single point with electric field gradients, 2 runs (19 atoms): 10 s (256 k-points) and 18 s (9×9×9 k-mesh) on 16 vCPUs (AMD EPYC).", "r²SCAN single point (19 atoms, 256 k-points): 12 s on 16 vCPUs (AMD EPYC).", "Together these used 11 vCPU-minutes."]}}